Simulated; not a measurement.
{"step": "Mo(HBr)NBr3* → MoNBr3* + HBr*", "face": "β-Mo₂N(001)", "about": "Part of a network of reactions for the thermal atomic layer deposition of Mo2N on itself. The slab was cut from the crystal at rev-vdW-DF2's lattice (a = 4.244, c = 7.987 Å), and is 10.3 Å thick, with its lowest 67% of atoms held and Mo and N outermost. In rev-vdW-DF2 it had the lowest surface energy of 12 endings with the film's own formula, of 8 low-index faces that aren't polar, each in its smallest cell. In rev-vdW-DF2's tests of this slab with Cl, CO and an adatom, a finer k-mesh than the energies' moved an energy of adsorption by up to 0.03 eV (1.3%), a wider cell (where the site was the same) by 0.01 eV (0.4%), and more held layers by 0.01 eV (0.6%), where the percentages are of those energies' mean size. In rev-vdW-DF2 3.5% of the bulk crystal's phonon modes are imaginary, down to 125i cm⁻¹, so it may distort, though this slab didn't. By that functional's static energies this ending would take up more N wherever the film is stable, so a lone fragment here binds to a face that would probably be partly covered. Vibrations are taken on a rigid slab, so by the reduced mass the stretch of a bond to one of its N, other than H's, can be a quarter or more too low. The film is taken to be this form of the crystal, though it may grow in another, or be amorphous.", "method": "Plane-wave PAW DFT in our DFT code. rev-vdW-DF2 made the structures and vibrations, from starts that learned potentials proposed, and r²SCAN+rVV10, optB88-vdW and RPBE are single points on those structures. optB88-vdW is close kin to rev-vdW-DF2, so their agreement shows little, and RPBE has no dispersion, so it binds large fragments too weakly. A star marks what is adsorbed. Each fragment is alone in its cell on a clean face, where a film that grows is crowded and rough. Energies are electronic, with no zero-point energy unless they say so. The slab is Mo72N36, with its lowest 72 atoms held, in a cell of 1.08 nm² by 27.5 Å, with a dipole correction. Its k-mesh is 2×2 shifted for structures and 3×3 shifted for energies, which are extrapolated from a Gaussian smearing of 0.2 eV. Each energy had a search for lower electronic states. rev-vdW-DF2's also tested for a magnet, and the other methods have spin only where it found one. Wavenumbers are with the slab held still, so by the reduced mass the stretch of a bond to one of its atoms is too low, by up to about half where that atom is much the lighter. Reactants and products are each at their lowest found, and apart, from runs that aren't among those timed here. Atoms count as bonded within 1.22 times the sum of their covalent radii plus 0.1 Å, and hollows of different stacking aren't told apart.", "search": "The learned potential PET-MAD began 18 scans and 40 guesses with the bonds half made, and refined the lowest, which it also tried at 24 other places. Another learned potential climbed from 32 copies of the lowest tops. A second search began from a low pose of Mo(HBr)NBr3* that DFT had relaxed, and DFT also tried pulling that apart. DFT tried 5 of the lowest paths, and a lower one may exist. Moves between sites and conformers are taken to be faster than the step. One calculator jumped between all these structures, which is the likely cause of any warning on its trajectory's energy.", "known_errors": ["Against 15 barriers of small molecules on Ru, Rh, Ir and NiAl, derived from measurements (three are those of functionals that match molecular beams, one of them RPBE), the mean absolute error was 0.41 eV (46% of the mean size) in rev-vdW-DF2, 0.50 (55%) in r²SCAN+rVV10, 0.35 (39%) in optB88-vdW and 0.16 (18%) in RPBE. On average rev-vdW-DF2 put the 7 from the gas 0.56 eV (77%) too low, the 5 splittings on the surface 0.29 eV (31%) too low and the 3 recombinations 0.28 eV (22%) too high. In rev-vdW-DF2, 29 differences between them of over 0.2 eV (0.87 on average) were 58% off, and 86% had the right sign. So rev-vdW-DF2 missed our pass mark (0.2 eV and 25%, with differences under 50% off and 85% right in sign). RPBE met it. Trends between faces are barely tested. No measured case had a halogen, a precursor or a large ligand, or was on Mo or a silicide.", "In all 26 whole reactions that were checked against tabulated enthalpies (of metal halides, carbonyls and RuO₄), all four methods put the way from the gaseous precursor to the film too far uphill, by a mean 1.6 to 1.9 eV a molecule (47% to 57% of the mean size). Their spread doesn't show this error, and how it's shared among the steps is unknown.", "A random 162 steps were searched again on PET-MAD alone, about three times as hard and from another seed. In rev-vdW-DF2 its top was over 0.1 eV lower (about 14% of a typical barrier) in 24, and that much higher in 11. Only 10 of the lower ones were converged saddles that lead to the products, and those were at most 0.5 eV lower.", "As a test of the program alone, VASP made r²SCAN+rVV10 single points on the same structures for 1099 steps of smaller fragments without spin. Its barriers differed from our DFT code's by a mean 0.004 eV (0.6% of their mean size), and by at most 0.03."], "outcome": "In DFT a rough band between a minimum of the reactants and one of the products showed no saddle above both, so the top is the highest minimum on it.", "top_above_the_reactants_eV": {"r²SCAN+rVV10": 0.44, "optB88-vdW": 0.36, "RPBE": -0.03}, "reaction_energy_eV": {"rev-vdW-DF2": -0.2, "r²SCAN+rVV10": -0.16, "optB88-vdW": -0.19, "RPBE": -0.07, "range": "0.13 eV, 84% of their mean size (0.04 eV without RPBE)", "signs": "agree"}, "rates": {"about": "By transition-state theory, at kT/h over the highest in free energy of the top and the two sides, with no tunnelling, diffusion or count of equivalent paths. Where two fragments meet, a constant is per site, and is to be multiplied by both coverages. The adsorbate's atoms vibrate harmonically on a rigid slab, with imaginary modes and those under 50 cm⁻¹ raised to that, which understates the entropy of what is loosely bound.", "°C": [200, 300, 400], "forward": {"rev-vdW-DF2_zero_point_change_to_the_top_eV": -0.01, "rev-vdW-DF2_prefactor_over_the_top_at_300_°C_per_s": "8.6e+13", "log10_rate_constant_per_s": {"rev-vdW-DF2": [10.4, 11.1, 11.6], "r²SCAN+rVV10": [9.3, 10.2, 10.9], "optB88-vdW": [10.1, 10.9, 11.4], "RPBE": [13.0, 13.1, 13.1], "range": [3.7, 2.9, 2.2], "range_without_RPBE": [1.1, 0.9, 0.7]}}, "backward": {"rev-vdW-DF2_zero_point_change_to_the_top_eV": -0.01, "rev-vdW-DF2_prefactor_over_the_top_at_300_°C_per_s": "1.8e+14", "log10_rate_constant_per_s": {"rev-vdW-DF2": [8.5, 9.6, 10.4], "r²SCAN+rVV10": [7.9, 9.1, 10.0], "optB88-vdW": [8.4, 9.5, 10.3], "RPBE": [12.4, 12.7, 12.9], "range": [4.5, 3.6, 2.9], "range_without_RPBE": [0.6, 0.5, 0.4]}}}, "in_rev-vdW-DF2": {"apart": {"Mo(HBr)NBr3*": "Mo to 4 Mo; Br to 1 Mo (×3); N to 1 Mo", "MoNBr3*": "Mo to 4 Mo; Br to 1 Mo (×3); N to 1 Mo", "HBr*": "Br to 1 Mo"}, "along_the_path": {"before": {"parting_Mo1–Br2_Å": 2.85, "bonded": "Mo to 4 Mo; Br to 1 Mo (×3); N to 1 Mo"}, "top": {"eV_against_the_top_on_the_structures_mesh": 0.0, "parting_Mo1–Br2_Å": 5.98, "bonded": "Mo to 4 Mo; Br to 1 Mo (×3); N to 1 Mo"}, "after": {"eV_against_the_top_on_the_structures_mesh": 0.0, "parting_Mo1–Br2_Å": 5.98, "bonded": "Mo to 4 Mo; Br to 1 Mo (×3); N to 1 Mo"}}, "at_the_top": {"bonds_to_the_slab_Å": {"Mo1–Mo(s)": [2.77, 2.89, 2.89, 3.1], "Br4–Mo(s)": [2.63], "Br5–Mo(s)": [2.61], "Br6–Mo(s)": [2.61], "N7–Mo(s)": [2.03]}, "own_bonds_Å": {"Br2–H3": 1.43, "Mo1–Br4": 2.83, "Mo1–Br5": 2.61, "Mo1–Br6": 2.6, "Mo1–N7": 1.74}, "bader_charge_e": -1.31, "bader_charges_e": {"Mo1": 1.13, "Br2": -0.12, "H3": 0.12, "Br4": -0.54, "Br5": -0.48, "Br6": -0.48, "N7": -0.94}, "work_function_eV": {"clean": 4.15, "with_it": 4.62}, "d_band_centre_of_the_bonded_atoms_when_clean_eV": -0.3, "largest_move_of_a_slab_atom_Å": 0.14, "wavenumbers_cm-1": "8i 5 7 54 56 67 75 90 92 93 107 132 138 147 162 193 221 305 438 834 2527", "structure_Å": "Mo1 0.00 0.00 1.81; Br2 0.01 -0.13 7.79; H3 1.07 -1.06 8.04; Br4 -1.98 -1.96 2.32; Br5 1.65 -1.95 2.35; Br6 -1.94 1.65 2.35; N7 1.24 1.23 1.81; Mo(s) -1.63 -1.62 -0.26; Mo(s) 1.34 1.33 -0.21; Mo(s) -1.58 1.33 -0.22; Mo(s) 1.32 -1.59 -0.22"}}, "doubts": ["Some of these results are doubtful; see the notes after them."], "notes_on_the_results": {"doubts": ["The top had the program's warning on its electronic state: density in vacuum."]}, "run_times": ["a search for a fragment's poses with the learned potential PET-MAD (115 atoms): 1,588 s on 16 vCPUs (Intel Xeon).", "a search for a step's saddles with the learned potential PET-MAD, 2 runs (115 atoms): 2,030 to 4,386 s each on 16 vCPUs (Intel Xeon).", "rev-vdW-DF2 search for a saddle and its ends in our DFT code, with the learned potential PET-MAD choosing the steps, 3 runs (115 atoms): 2,106 to 3,159 s each on 16 vCPUs (AMD EPYC, Intel Xeon).", "rev-vdW-DF2 relaxation of a slab in our DFT code (108 atoms): 56 s on 16 vCPUs (AMD EPYC).", "rev-vdW-DF2 single point on a slab in our DFT code, with a search for lower electronic states, 3 runs (108 to 115 atoms): 31 to 1,487 s each on 16 vCPUs (AMD EPYC, Intel Xeon).", "r²SCAN+rVV10 single point on a slab in our DFT code, with a search for lower electronic states, 2 runs (108 to 115 atoms): 227 to 234 s each on 16 vCPUs (AMD EPYC).", "optB88-vdW single point on a slab in our DFT code, with a search for lower electronic states, 2 runs (108 to 115 atoms): 95 to 99 s each on 16 vCPUs (Intel Xeon).", "RPBE single point on a slab in our DFT code, with a search for lower electronic states, 2 runs (108 to 115 atoms): 72 to 122 s each on 16 vCPUs (AMD EPYC, Intel Xeon).", "searches for saddles and their ends with a learned potential, and not DFT (115 atoms): 52 s on one shared H100.", "rev-vdW-DF2 force constants of an adsorbate by finite differences in our DFT code, 2 runs (115 atoms): 353 to 586 s each on 16 vCPUs (Intel Xeon)."]}